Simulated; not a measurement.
{"material": "amorphous Hf₄₁Ti₃₅Y₂₄ oxide", "family": "amorphous high-κ oxides", "design": {"base": "Hf", "second": "Ti", "second_percent": 35, "third": "Y", "third_percent": 24, "fourth": null, "fourth_percent": 0, "nitrogen": 0}, "nominal_atomic_percent": {"Hf": 14.24, "O": 65.28, "Ti": 12.15, "Y": 8.33}, "method": "The learned potential PET-MAD-S 1.6 cooled 6 melts of about 98 atoms (starting temperature 4300 to 4500 K) at 94 to 99 K/ps, with its pressure corrected to DFT's, to 45% of their starting temperature, and then to 300 K in a few ps. r²SCAN+rVV10 then relaxed each glass's atoms and volume at 0 K. Springs kept the hot anions from pairing. So fast a quench leaves more disorder than a real glass has, and the composition may really crystallise or unmix. VASP then calculated the cells in r²SCAN+rVV10 at one k-point, without spin. A cell counts as relaxed if no force is over 0.15 eV/Å. A learned potential proposes how the ions follow a strain or a field, and directions in which it slides are pinned. That can leave one cell's modulus a fifth too high. The moduli are Voigt's averages, an upper bound. Neighbours are counted within 1.32 times the cation's usual distance to its three nearest anions, and their means are over the cations. The mean bond length averages each kind of bond's median. The formation energy is from the elements' crystals and molecules, whose runs had their own cutoff and k-meshes, with no correction. The electrons' responses are plain r²SCAN's. The spectrum is of independent electrons on a finer mesh, with the empty bands raised by HSE06's shift. Tauc's line is fitted where α is 30,000 to 200,000 per cm, and no gap is given where it ends well below the cells' lowest transitions. The index is at 633 nm, from ε∞ in a finite field, with that spectrum's dispersion.", "check_against_measurements": {"summary": "Against measurements on dense films and bulk glasses of oxides and oxynitrides, this method's mean error, and its root-mean-square error in a change, were: density 1% low and 5% (45 cases); Young's modulus 18% low and 21% (29 cases); index 1% high and 3% (34 cases); dielectric constant κ 3% low and 37% (76 cases); Tauc gap 13% low and 23% (31 cases, and 1 with no value). Over amorphous materials of all sorts, they were 1% high and 2% for 50 bond lengths, and 1% high and 13% for 53 coordination numbers. No formation energy or thermal conductivity was compared.", "properties": {"density": {"bar": "met", "least_change_taken_as_resolved": "12%"}, "Young's modulus": {"bar": "missed, with an error in a change of 21% (23% among films), against a bar of 11% and 64% for predicting no change", "least_change_taken_as_resolved": "26%"}, "refractive index": {"bar": "missed, with an error in a change of 4.1% among films, against a bar of 3.5% and 19% for predicting no change", "least_change_taken_as_resolved": "7%"}, "dielectric constant κ": {"bar": "missed, with an error in a change of 37% (45% among films), against a bar of 15% and 90% for predicting no change", "least_change_taken_as_resolved": "57%"}, "Tauc gap": {"bar": "missed, with an error in a change of 23%, against a bar of 9% and 39% for predicting no change", "least_change_taken_as_resolved": "26%"}, "mean bond length": {"bar": "missed, with an error in a change of 2.7% among films, against a bar of 2% and 22% for predicting no change", "least_change_taken_as_resolved": "4%"}, "mean coordination number": {"bar": "missed, with an error in a change of 13% (15% among films), against a bar of 10% and 69% for predicting no change", "least_change_taken_as_resolved": "17%"}}}, "density_g_per_cm3": {"mean": 6.616, "standard_error": 0.077, "cells": 6}, "youngs_modulus_gpa": {"mean": 126.102, "standard_error": 5.597, "cells": 6}, "refractive_index": {"mean": 2.163, "standard_error": 0.018, "cells": 4}, "static_dielectric_constant": {"mean": 22.677, "standard_error": 1.69, "cells": 4}, "tauc_gap_ev": {"mean": 4.267, "standard_error": 0.037, "cells": 4}, "mean_coordination": {"mean": 6.211, "standard_error": 0.066, "cells": 6}, "mean_bond_length_angstrom": {"mean": 2.103, "standard_error": 0.005, "cells": 6}, "formation_energy_ev_per_atom": {"mean": -3.628, "standard_error": 0.008, "cells": 6}, "reuss_lower_bound_on_youngs_modulus_gpa": 107.143, "neighbours": {"Hf": {"O": {"number": 6.44, "median_distance_angstrom": 2.105}}, "O": {"Hf": {"number": 1.409, "median_distance_angstrom": 2.105}, "Ti": {"number": 1.023, "median_distance_angstrom": 1.919}, "Y": {"number": 0.867, "median_distance_angstrom": 2.315}}, "Ti": {"O": {"number": 5.458, "median_distance_angstrom": 1.919}}, "Y": {"O": {"number": 6.938, "median_distance_angstrom": 2.315}}}, "spectrum": {"note": "Near and below the gap it includes the defect states that so fast a quench leaves.", "photon_energy_ev": [3.3, 3.8, 4.3, 4.8, 5.3, 5.8, 6.3, 6.8, 7.3], "epsilon_2": [0.0, 0.0, 0.035, 0.535, 1.739, 2.927, 3.293, 3.471, 4.176]}, "notes_on_the_results": {"remarks": ["HSE06's highest filled and lowest empty levels at Γ, which may be a defect's, lie 4.30, 4.01, 4.41, 4.12 eV apart in the cells. It puts the six levels on each side of the gap 1.21 eV further apart, on average, than r²SCAN does.", "Tauc's line is fitted to the cells' mean r²SCAN spectrum of independent electrons, raised by that much, where α is 30,000 to 200,000 cm⁻¹. α first reaches 10,000 cm⁻¹ at 4.50 eV and 100,000 cm⁻¹ at 5.05 eV.", "The cells' own indices are 2.204, 2.160, 2.118, 2.170, and those cells' mean density is 6.631 g/cm³."]}, "run_times": ["melt and quench on the learned potential PET-MAD-S 1.6 (with VASP's single points, to correct its pressure), 6 runs (98 atoms): 5,180 to 10,062 s each on 4 vCPUs (AMD EPYC, Intel Xeon).", "r²SCAN+rVV10 relaxation in VASP, 6 runs (98 atoms): 507 to 2,456 s each on 16 vCPUs (AMD EPYC).", "r²SCAN response to a field in VASP, 4 runs (98 atoms): 1,861 to 2,604 s each on 16 vCPUs (AMD EPYC).", "r²SCAN+rVV10 force constants in VASP, 4 runs (98 atoms): 598 to 1,762 s each on 16 vCPUs (Intel Xeon).", "r²SCAN+rVV10 elastic constants in VASP, 6 runs (98 atoms): 936 to 4,528 s each on 16 vCPUs (AMD EPYC, Intel Xeon).", "HSE06 levels in VASP, 4 runs (98 atoms): 244 to 344 s each on 16 vCPUs (AMD EPYC, Intel Xeon).", "r²SCAN optical spectrum in VASP, 4 runs (98 atoms): 552 to 1,391 s each on 16 vCPUs (AMD EPYC, Intel Xeon)."]}